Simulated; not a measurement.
{"compound": "Co(tmeda)(C4H14NSi2)2", "formula": "C14H44CoN4Si4", "g_per_mol": 439.8, "ligands_with_charges_guessed_from_their_bond_lengths": {"tmeda": "CN(C)CCN(C)C, bound by 2 N", "C4H14NSi2": "C[SiH](C)[N-][SiH](C)C, bound by 1 N"}, "crystal": "The start is a measured structure (at 100 K, König et al., 2014, doi:10.1021/ic5002682; COD 4338221). As it's used here, it's in P2_1/c and is made of molecules, with 4 C14H44CoN4Si4 in a primitive cell.", "method": "Plane-wave PAW DFT in VASP 6.6.1, at 520 eV, without spin–orbit coupling. rev-vdW-DF2 relaxed the crystal, with its cell and in its starting symmetry unless a mode at Γ proved clearly unstable, and the free molecule. r²SCAN-D4, r²SCAN+rVV10 and, in all but the dearest crystals, PBE0-D4 are single points on those structures. The compound is taken to stay this crystal and to evaporate whole: melting, other crystal forms, the loss of a ligand and decomposition weren't calculated, so a value doesn't show that it can be sublimed. Each molecule is in a cube that keeps it over 9 Å from its images, with a dipole correction. The crystal's k-mesh is 2×2×1 for its energies, in a primitive cell of 9.9×14.2×17.8 Å, and repeats over at least 10.5 Å for its relaxation. PBE0's exact exchange is cut off at 7 Å in both phases. No larger or smaller molecule was tried in the vapour. Its vibrations weren't calculated, so it has no vapour pressure, and the crystal's stability is untested.", "known_errors": ["In a check against measurements, rev-vdW-DF2 met our marks for enthalpies and temperatures, but missed our mark for changes between like compounds. They're mostly halides, carbonyls, cyclopentadienyls and β-diketonates, with no amide or alkoxide. Some vibrations, single points and gases' shapes were redone after its first scores.", "On 69 measured crystals the enthalpy's mean error was 13% in rev-vdW-DF2, 13% in r²SCAN-D4, 19% in r²SCAN+rVV10 and 11% in PBE0-D4, with biases of +8%, +3%, +17% and +3%. Part of that is the measurements', as two of one compound differ by 13% on average, in the 39 that have several. In rev-vdW-DF2 the change between 92 like pairs was off by 14 kJ/mol (81% of its mean size), with the right sign in 40 of the 53 changes of 10 kJ/mol or more.", "On 29, the kelvins at which a measured pressure is reached were off by 8%, 12%, 8% and 12%, in that order of methods, and the pressures by a mean 1.0, 1.6, 1.0 and 1.7 powers of ten. For the 16 metal-organics, hypothetical packings included, log10 of the calculated pressure over the measured one averaged +1.2, +1.9, +0.1 and +2.4, and 9 M(acac)3's entropies of sublimation were 12 to 20% too high, which r²SCAN+rVV10's high enthalpies offset.", "Hypothetical packings were off by 24% in 25 enthalpies and 15% in 6 temperatures, in rev-vdW-DF2. The worst temperature, ZrBr4's, was off by -44%.", "A second DFT program, our DFT code, repeated 44 early crystals' static energies on the same structures. It differed by a mean 1.5% in r²SCAN+rVV10, but was always lower in rev-vdW-DF2: by 4 to 7% for compounds with carbon, and by up to 18% for halides.", "In small crystals, 680 eV (six tested) or finer grids (five) moved the static energies by 0.6% at most. Another 3 Å on the least vacuum and the mesh's least repeat (eleven) moved them by up to 0.3%, or 2% in SbI3. A larger cell for the vibrations moved six crystals' entropies by up to 1.6%, and their lowest optical modes by up to 7%, but in 39 whose first cell had forces of over 0.04 eV/Å it moved the entropy by up to 6%, and in 17 of those a low mode by 10 to 58%. ", "For a random 30 early molecules of over 35 atoms, a longer search of the gas's shapes, from another seed, gained at most 0.6 kJ/mol (0.3% of the static energy). "], "spin": {"net_unpaired_electrons": "3", "about": "The lowest that was found in r²SCAN, for the molecule in its starting shape. It's held in both phases, with the crystal's molecules parallel.", "others_in_kJ_per_mol_above_it": {"1": 75, "5": 366}}, "sublimation": [{"change": "Co(tmeda)(C4H14NSi2)2, crystal → Co(tmeda)(C4H14NSi2)2, gas", "static_energy_kJ_per_mol": {"rev-vdW-DF2": 141.2, "r²SCAN-D4": 125.0, "r²SCAN+rVV10": 141.1, "PBE0-D4": 123.0, "range": "18.2 kJ/mol, 14% of their mean size"}, "enthalpy_at_298_K_kJ_per_mol_guessed_as_2RT_less": {"rev-vdW-DF2": 136.3, "r²SCAN-D4": 120.0, "r²SCAN+rVV10": 136.1, "PBE0-D4": 118.0, "range": "18.3 kJ/mol, 14% of their mean size"}}], "parts_of_the_first_static_energy_kJ_per_mol": {"parting_the_rigid_molecules_in_rev-vdW-DF2": 145.1, "their_relaxing_in_the_gas_in_rev-vdW-DF2": -3.9, "the_D4_term_of_r²SCAN-D4": 83.5, "the_D4_term_of_PBE0-D4": 129.5}, "in_rev-vdW-DF2": {"mean_bonds_Å": {"measured": {"Co–N": 2.078}, "relaxed_crystal": {"Co–N": 2.058}, "gas": {"Co–N": 2.064}}, "crystal": {"density_g_per_cm3": 1.173, "short_contacts_between_molecules_Å": {"H···H": 2.19, "C···H": 2.87, "Si···H": 3.31}, "space_group": "P2_1/c", "hall_symbol": "-P 2ybc", "cell_Å_and_degrees": [9.922, 17.824, 16.448, 90.0, 121.089, 90.0], "fractional_sites": "Co 0.6558 0.8434 0.6823; Si 0.4586 0.8327 0.7781; Si 0.3079 0.9118 0.5891; Si 0.7750 0.9971 0.7309; Si 0.9955 0.8758 0.8709; N 0.4609 0.8626 0.6795; N 0.8315 0.9066 0.7696; N 0.6838 0.7225 0.6863; N 0.6645 0.8347 0.5531; C 0.5273 0.6866 0.6455; C 0.7900 0.6887 0.7803; C 0.8160 0.8668 0.5724; C 0.5366 0.8723 0.4681; C 0.7495 0.7087 0.6246; C 0.6601 0.7532 0.5335; C 0.5045 0.9076 0.8702; C 0.2670 0.7866 0.7497; C 0.1449 0.8483 0.5016; C 0.2158 0.9832 0.6312; C 0.9318 0.0587 0.7331; C 0.6928 0.0516 0.7940; C 0.1631 0.9456 0.9247; C 0.9565 0.8476 0.9677; H 0.5350 0.6261 0.6327; H 0.4403 0.7138 0.5787; H 0.4866 0.6925 0.6958; H 0.9074 0.7139 0.8117; H 0.7997 0.6274 0.7737; H 0.7433 0.6993 0.8270; H 0.9144 0.8416 0.6366; H 0.8161 0.9275 0.5837; H 0.8314 0.8566 0.5111; H 0.5496 0.8624 0.4058; H 0.5406 0.9328 0.4809; H 0.4219 0.8503 0.4524; H 0.7447 0.6480 0.6080; H 0.8747 0.7251 0.6647; H 0.5357 0.7359 0.4935; H 0.7081 0.7420 0.4871; H 0.6252 0.9290 0.9003; H 0.4923 0.8861 0.9290; H 0.4233 0.9556 0.8390; H 0.1709 0.8281 0.7232; H 0.2772 0.7612 0.8139; H 0.2310 0.7423 0.6955; H 0.0930 0.8164 0.5363; H 0.1873 0.8070 0.4699; H 0.0504 0.8813 0.4432; H 0.1640 0.9570 0.6697; H 0.1211 0.0140 0.5701; H 0.3037 0.0247 0.6789; H 0.0216 0.0743 0.8063; H 0.8776 0.1111 0.6936; H 0.9920 0.0315 0.7003; H 0.5857 0.0250 0.7848; H 0.6634 0.1092 0.7655; H 0.7792 0.0556 0.8708; H 0.1995 0.9622 0.8744; H 0.2663 0.9206 0.9874; H 0.1317 0.9969 0.9488; H 0.9159 0.8964 0.9908; H 0.8639 0.8045 0.9419; H 0.0634 0.8251 0.0304; H 0.5835 0.7734 0.8272; H 0.3630 0.9555 0.5337; H 0.6452 0.9919 0.6284; H 0.0604 0.8068 0.8494"}, "gas": {"Co(tmeda)(C4H14NSi2)2": {"search": "The learned potential OrbMol-v2 relaxed 40 shaken starts, with any groups turned, and no other isomer tried. DFT relaxed the shape that it has in the crystal's start, and the potential's lowest. They ended within 0.3 kJ/mol.", "ligand_atoms_at_bonding_distance": "Co has 4 N", "dipole_D_in_r²SCAN": 6.42, "structure_Å": "Co -0.407 -0.025 -0.393; Si 0.096 -1.736 2.138; Si -1.258 0.941 2.514; Si 1.814 1.994 -0.339; Si 2.288 -0.598 -1.961; N -0.605 -0.294 1.506; N 1.349 0.483 -1.021; N -1.514 -1.677 -1.339; N -1.796 1.212 -1.558; C -2.526 -2.159 -0.373; C -0.737 -2.841 -1.814; C -1.024 1.829 -2.660; C -2.475 2.286 -0.807; C -2.172 -1.039 -2.501; C -2.807 0.282 -2.112; C 1.848 -1.546 2.803; C -0.963 -2.548 3.480; C -3.068 0.604 2.947; C -0.316 1.207 4.130; C 2.647 3.186 -1.548; C 2.923 1.848 1.177; C 3.843 0.165 -2.713; C 2.846 -2.138 -1.027; H -3.260 -2.818 -0.880; H -3.048 -1.320 0.104; H -2.018 -2.725 0.417; H 0.018 -2.508 -2.537; H -1.406 -3.583 -2.296; H -0.236 -3.312 -0.960; H -0.448 1.070 -3.204; H -0.314 2.550 -2.239; H -1.708 2.353 -3.357; H -3.162 2.852 -1.468; H -1.724 2.967 -0.390; H -3.050 1.852 0.022; H -2.942 -1.714 -2.931; H -1.401 -0.886 -3.273; H -3.576 0.123 -1.342; H -3.313 0.733 -2.989; H 2.245 -2.524 3.120; H 1.884 -0.867 3.670; H 2.517 -1.143 2.028; H -1.988 -2.744 3.124; H -1.039 -1.920 4.382; H -0.520 -3.511 3.783; H -3.502 1.437 3.526; H -3.167 -0.314 3.548; H -3.683 0.471 2.041; H -0.783 2.025 4.703; H 0.730 1.491 3.936; H -0.311 0.312 4.772; H 3.684 2.894 -1.770; H 2.672 4.196 -1.105; H 2.107 3.253 -2.506; H 2.429 1.266 1.969; H 3.170 2.843 1.583; H 3.870 1.341 0.926; H 3.617 1.010 -3.380; H 4.372 -0.601 -3.305; H 4.538 0.520 -1.934; H 3.611 -1.866 -0.279; H 2.021 -2.625 -0.487; H 3.295 -2.876 -1.713; H 0.192 -2.754 1.030; H -1.227 2.262 1.802; H 0.553 2.691 0.109; H 1.460 -1.070 -3.140"}}}, "run_times": ["r²SCAN single point on a molecule, to choose its spin, in VASP, 3 runs (67 atoms): 82 to 160 s each on 32 vCPUs (AMD EPYC).", "rev-vdW-DF2 relaxation of a crystal and its cell in VASP (268 atoms): 4,599 s on 32 vCPUs (AMD EPYC).", "single points on a crystal, up to r²SCAN+rVV10, in VASP (268 atoms): 2,759 s on 32 vCPUs (AMD EPYC).", "single points on a crystal, up to PBE0, in VASP (268 atoms): 30,873 s on 32 vCPUs (AMD EPYC).", "rev-vdW-DF2 single point on a molecule in its crystal's shape, in VASP (67 atoms): 3,007 s on 32 vCPUs (AMD EPYC).", "a search of a molecule's shapes, with the learned potential OrbMol-v2 (67 atoms): 133 s on 8 vCPUs (Intel Xeon).", "rev-vdW-DF2 relaxation of a molecule in VASP, 2 runs (67 atoms): 628 to 739 s each on 32 vCPUs (AMD EPYC, Intel Xeon).", "single points on a molecule, up to r²SCAN+rVV10, in VASP (67 atoms): 3,605 s on 32 vCPUs (AMD EPYC).", "single points on a molecule, up to PBE0, in VASP (67 atoms): 2,547 s on 32 vCPUs (AMD EPYC)."]}